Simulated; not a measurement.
{"material": "amorphous Ga₀.₆Zr₀.₄O₁.₇ on Si₃Ge", "family": "amorphous insulators on silicon, germanium and other cubic channels", "design": {"channel": "Si3Ge", "host": "Ga", "guest": "Zr", "share": 0.4, "nitrogen": 0}, "what": "one cell of amorphous Ga₀.₆Zr₀.₄O₁.₇", "formula": "Ga24Zr16O68", "method": "Quenched from the melt with the learned potential PET-MAD, which also gave the vibrations, and relaxed with its cell in r²SCAN (our DFT code). The gap with vibrations is from one snapshot, so its difference from the gap at rest is noisy. A gap is at Γ. It passes over one filled level for every 20 anions, and up to as many empty ones that are spread over fewer than ten atoms. The optical permittivity is from r²SCAN in VASP.", "check_against_measurements": {"summary": "This method failed its check, against internal photoemission from one group on 12 channels and photoemission from seven groups on silicon. Between channels, a change in the insulator's conduction edge over the channel's valence edge was 0.68 eV off (root mean square), where 0.5 was allowed and predicting no change gives 0.70. A change of insulator was 0.69 eV off for electrons, against 0.64, and 0.87 for holes, against 0.92. Without silica, both were about twice as far off as predicting no change. Against internal photoemission, the conduction edges of insulators other than silica lay 0.5 eV too low on silicon, on average, and 0.5 eV too high on germanium. Barriers for holes were 0.7 eV too high on average, and Al₂O₃'s and HfO₂'s on silicon 0.9 to 2.3 eV too high. Nine of the alloy channels weren't compared, SiGe among them. The channel's gap, which the barrier for electrons subtracts, is unchecked, as are the density, the permittivity and the bonds.", "properties": {}}, "caveats": ["By our own rule, a cell is partly crystallised if its cations' strongest Bragg peak is over half a perfect crystal's. Glassy ones have 0.15 to 0.4 of it, and some lie between.", "The hybrid's gaps of these glasses can miss those of real films by about 2 eV either way. Silica's is 9.9 eV against a measured 8.9 (Afanas'ev and Stesmans, 2000)."], "quench_ps": 14.7, "partly_crystallised": false, "density_g_cm3": 5.228, "optical_permittivity_zz": 4.002, "gap_ev": {"r2scan": 3.732, "hse06": 4.844, "dielectric_dependent_pbe0": 5.587, "dielectric_dependent_pbe0_with_vibrations": 5.158}, "cations": {"Ga": {"anions_around": 4.625, "median_bond_angstrom": 1.9}, "Zr": {"anions_around": 6.062, "median_bond_angstrom": 2.113}}, "largest_force_left_ev_angstrom": 0.042, "structure_from_learned_potential": {"lattice_angstrom": [[11.054, 0.0, 0.0], [0.0, 11.054, 0.0], [0.0, 0.0, 11.054]], "sites_fractional": [["Zr", 0.5614, 0.7721, 0.4506], ["Ga", 0.7453, 0.84, 0.9522], ["Zr", 0.9745, 0.7779, 0.8201], ["O", 0.0485, 0.4073, 0.3588], ["Ga", 0.188, 0.801, 0.4121], ["O", 0.895, 0.2731, 0.4794], ["Ga", 0.9104, 0.2983, 0.3053], ["Zr", 0.4421, 0.1985, 0.0276], ["O", 0.5743, 0.1442, 0.409], ["O", 0.9992, 0.1542, 0.2474], ["O", 0.1551, 0.3996, 0.8485], ["Zr", 0.512, 0.2777, 0.5244], ["O", 0.4991, 0.7703, 0.6341], ["O", 0.3434, 0.8369, 0.808], ["O", 0.1583, 0.3305, 0.5572], ["O", 0.1371, 0.0739, 0.0561], ["Zr", 0.2404, 0.2147, 0.6917], ["O", 0.7096, 0.8213, 0.1125], ["Ga", 0.3255, 0.8748, 0.1776], ["Zr", 0.9301, 0.5817, 0.3343], ["Ga", 0.1558, 0.2068, 0.1624], ["Ga", 0.9702, 0.0606, 0.0945], ["O", 0.9221, 0.9164, 0.1349], ["O", 0.4896, 0.86, 0.1726], ["Zr", 0.7629, 0.4544, 0.7499], ["O", 0.2651, 0.7972, 0.5594], ["O", 0.3424, 0.2328, 0.8476], ["Ga", 0.0287, 0.054, 0.3885], ["Ga", 0.1894, 0.6061, 0.1948], ["O", 0.3854, 0.3363, 0.6491], ["O", 0.5608, 0.148, 0.1652], ["O", 0.4691, 0.6378, 0.0505], ["O", 0.6801, 0.0028, 0.9467], ["O", 0.8189, 0.2189, 0.7976], ["O", 0.6943, 0.5807, 0.0888], ["Zr", 0.8672, 0.5567, 0.0627], ["O", 0.787, 0.0572, 0.5715], ["Ga", 0.5308, 0.9574, 0.8746], ["O", 0.9768, 0.8158, 0.6238], ["Ga", 0.5589, 0.4912, 0.032], ["Zr", 0.9851, 0.2936, 0.8946], ["O", 0.1541, 0.6865, 0.8533], ["O", 0.7107, 0.8118, 0.5525], ["O", 0.9366, 0.3684, 0.6937], ["O", 0.5449, 0.397, 0.1781], ["Zr", 0.4647, 0.4938, 0.3259], ["Ga", 0.8528, 0.8983, 0.5512], ["O", 0.238, 0.5613, 0.0423], ["O", 0.6035, 0.3861, 0.4033], ["O", 0.0819, 0.3253, 0.0571], ["O", 0.5581, 0.6576, 0.2991], ["Ga", 0.5849, 0.7192, 0.1434], ["O", 0.2628, 0.8326, 0.0313], ["O", 0.0565, 0.9257, 0.8746], ["O", 0.3837, 0.3477, 0.4145], ["O", 0.3602, 0.0307, 0.2421], ["O", 0.2739, 0.4986, 0.2935], ["O", 0.6698, 0.9381, 0.3283], ["O", 0.8752, 0.4444, 0.921], ["O", 0.5897, 0.7962, 0.8751], ["O", 0.9652, 0.6031, 0.7408], ["Ga", 0.1177, 0.5423, 0.7787], ["O", 0.915, 0.5379, 0.5148], ["O", 0.419, 0.4022, 0.9742], ["Ga", 0.2946, 0.0797, 0.3871], ["Ga", 0.24, 0.3978, 0.0029], ["Ga", 0.5323, 0.0043, 0.2522], ["O", 0.2991, 0.2757, 0.1114], ["O", 0.1686, 0.962, 0.3718], ["O", 0.064, 0.6942, 0.4178], ["O", 0.6286, 0.4633, 0.8788], ["O", 0.6223, 0.3473, 0.6667], ["O", 0.2557, 0.7497, 0.2659], ["Ga", 0.6228, 0.2724, 0.2698], ["Zr", 0.4813, 0.3674, 0.8024], ["Ga", 0.7334, 0.1542, 0.9218], ["Zr", 0.2247, 0.9699, 0.904], ["O", 0.7715, 0.1975, 0.2908], ["O", 0.5834, 0.2326, 0.9147], ["O", 0.1707, 0.576, 0.6195], ["O", 0.8817, 0.1746, 0.0114], ["O", 0.8775, 0.7121, 0.9652], ["O", 0.0455, 0.0869, 0.5487], ["O", 0.4088, 0.0275, 0.9702], ["O", 0.3504, 0.1208, 0.5389], ["O", 0.023, 0.6084, 0.1733], ["Ga", 0.0183, 0.6572, 0.5799], ["Ga", 0.0034, 0.3952, 0.5353], ["Ga", 0.214, 0.3631, 0.3942], ["Zr", 0.3482, 0.645, 0.6268], ["O", 0.3869, 0.5654, 0.7879], ["O", 0.2022, 0.2065, 0.3282], ["O", 0.4472, 0.5992, 0.4857], ["O", 0.708, 0.6067, 0.6964], ["O", 0.4501, 0.9083, 0.4456], ["O", 0.2543, 0.0332, 0.7313], ["Ga", 0.6603, 0.7635, 0.7177], ["Ga", 0.7351, 0.0776, 0.4095], ["O", 0.0669, 0.1857, 0.7704], ["O", 0.5229, 0.0126, 0.719], ["Ga", 0.8113, 0.865, 0.2441], ["Zr", 0.9184, 0.1778, 0.6388], ["Zr", 0.3869, 0.9408, 0.633], ["Zr", 0.3323, 0.6888, 0.9263], ["O", 0.8894, 0.9558, 0.389], ["O", 0.8175, 0.7132, 0.3116], ["O", 0.8016, 0.8471, 0.787], ["O", 0.8529, 0.441, 0.2289]]}, "structure_after_r2scan": {"lattice_angstrom": [[10.78, 0.148, -0.129], [0.148, 11.092, 0.045], [-0.129, 0.045, 11.216]], "sites_fractional": [["Zr", 0.5549, 0.7708, 0.4526], ["Ga", 0.7446, 0.834, 0.9557], ["Zr", 0.9705, 0.7772, 0.8182], ["O", 0.0498, 0.4067, 0.3624], ["Ga", 0.1886, 0.7989, 0.4127], ["O", 0.8947, 0.2749, 0.4789], ["Ga", 0.9109, 0.2983, 0.3089], ["Zr", 0.4454, 0.2043, 0.0105], ["O", 0.5723, 0.1634, 0.4101], ["O", 0.0068, 0.1552, 0.2561], ["O", 0.1514, 0.3999, 0.857], ["Zr", 0.5308, 0.3023, 0.5223], ["O", 0.4894, 0.7615, 0.6356], ["O", 0.3502, 0.8426, 0.8267], ["O", 0.1613, 0.3235, 0.5551], ["O", 0.1363, 0.077, 0.0583], ["Zr", 0.2499, 0.2097, 0.6846], ["O", 0.7221, 0.8148, 0.1171], ["Ga", 0.3223, 0.8701, 0.1731], ["Zr", 0.9227, 0.5819, 0.3365], ["Ga", 0.1643, 0.2063, 0.1662], ["Ga", 0.9703, 0.0603, 0.1089], ["O", 0.9391, 0.9155, 0.1605], ["O", 0.4888, 0.8593, 0.134], ["Zr", 0.7719, 0.4761, 0.7508], ["O", 0.2564, 0.7887, 0.5666], ["O", 0.3586, 0.2348, 0.8342], ["Ga", 0.03, 0.0509, 0.3948], ["Ga", 0.1856, 0.6127, 0.1919], ["O", 0.3946, 0.3449, 0.6428], ["O", 0.5611, 0.1522, 0.1552], ["O", 0.4643, 0.6315, 0.056], ["O", 0.6709, 0.9964, 0.9555], ["O", 0.8332, 0.1934, 0.8012], ["O", 0.6979, 0.5789, 0.0894], ["Zr", 0.8741, 0.5477, 0.0615], ["O", 0.7817, 0.0648, 0.5687], ["Ga", 0.5149, 0.9403, 0.884], ["O", 0.9709, 0.8129, 0.6264], ["Ga", 0.5613, 0.4891, 0.0293], ["Zr", 0.9874, 0.2831, 0.8973], ["O", 0.156, 0.6869, 0.839], ["O", 0.6996, 0.8258, 0.5543], ["O", 0.9325, 0.3648, 0.6923], ["O", 0.5441, 0.4003, 0.1762], ["Zr", 0.4633, 0.5039, 0.3164], ["Ga", 0.8464, 0.9045, 0.5541], ["O", 0.2253, 0.5676, 0.0395], ["O", 0.6125, 0.4025, 0.3963], ["O", 0.0778, 0.3269, 0.064], ["O", 0.549, 0.6714, 0.2944], ["Ga", 0.5901, 0.7161, 0.1395], ["O", 0.2496, 0.8289, 0.0315], ["O", 0.045, 0.9259, 0.8758], ["O", 0.3892, 0.3637, 0.4156], ["O", 0.366, 0.018, 0.2399], ["O", 0.2712, 0.4979, 0.2833], ["O", 0.6617, 0.946, 0.3182], ["O", 0.8801, 0.4391, 0.9197], ["O", 0.5906, 0.7833, 0.8847], ["O", 0.9547, 0.5993, 0.7408], ["Ga", 0.1134, 0.5378, 0.7789], ["O", 0.9115, 0.5382, 0.5144], ["O", 0.4181, 0.4051, 0.9675], ["Ga", 0.3149, 0.0651, 0.3897], ["Ga", 0.2353, 0.4039, 0.009], ["Ga", 0.5389, 0.9982, 0.209], ["O", 0.3035, 0.2749, 0.1029], ["O", 0.174, 0.9606, 0.3761], ["O", 0.0628, 0.6928, 0.4186], ["O", 0.6312, 0.4766, 0.8767], ["O", 0.637, 0.363, 0.6673], ["O", 0.2571, 0.7494, 0.2669], ["Ga", 0.6172, 0.2732, 0.2678], ["Zr", 0.4875, 0.3773, 0.7979], ["Ga", 0.7361, 0.1414, 0.9208], ["Zr", 0.2155, 0.9727, 0.9097], ["O", 0.7713, 0.1984, 0.2891], ["O", 0.5961, 0.2419, 0.9116], ["O", 0.1637, 0.566, 0.6207], ["O", 0.88, 0.1695, 0.0182], ["O", 0.8798, 0.7048, 0.9616], ["O", 0.0459, 0.0807, 0.5532], ["O", 0.4008, 0.0334, 0.9715], ["O", 0.347, 0.1104, 0.5468], ["O", 0.0149, 0.6144, 0.1784], ["Ga", 0.0138, 0.6571, 0.5783], ["Ga", 0.0033, 0.3943, 0.5369], ["Ga", 0.2179, 0.3583, 0.3933], ["Zr", 0.3459, 0.632, 0.621], ["O", 0.3874, 0.5666, 0.7857], ["O", 0.2265, 0.2036, 0.3256], ["O", 0.4468, 0.6028, 0.4782], ["O", 0.7034, 0.6222, 0.6901], ["O", 0.4337, 0.9053, 0.4502], ["O", 0.2551, 0.0305, 0.7396], ["Ga", 0.65, 0.7776, 0.7198], ["Ga", 0.7283, 0.0798, 0.4055], ["O", 0.0783, 0.1879, 0.7712], ["O", 0.53, 0.9807, 0.7253], ["Ga", 0.8145, 0.8641, 0.2527], ["Zr", 0.919, 0.1782, 0.6393], ["Zr", 0.3795, 0.9338, 0.6387], ["Zr", 0.3315, 0.6878, 0.9262], ["O", 0.8858, 0.9571, 0.395], ["O", 0.8063, 0.7175, 0.3304], ["O", 0.7956, 0.8524, 0.7903], ["O", 0.8536, 0.4416, 0.2289]]}, "run_times": ["r²SCAN and HSE06 on the channel's crystal in our DFT code (8 atoms): 120 s on 16 vCPUs (Intel Xeon).", "melt, quench and vibrations of the glass with PET-MAD, 6 runs (108 atoms): 845 to 2,530 s each on 4 vCPUs (AMD EPYC, Intel Xeon).", "r²SCAN relaxation of the glass in our DFT code, 6 runs (108 atoms): 100 to 278 s each on 16 vCPUs (AMD EPYC, Intel Xeon).", "levels of the glass in our DFT code, once with HSE06 and twice with dielectric-dependent PBE0, 6 runs (108 atoms): 224 to 487 s each on 16 vCPUs (AMD EPYC, Intel Xeon).", "melt and quench of the insulator on the channel with PET-MAD, 10 runs (231 atoms): 734 to 1,105 s each on 16 vCPUs (AMD EPYC, Intel Xeon).", "r²SCAN relaxation of the stack in our DFT code, 10 runs (231 atoms): 172 to 431 s each on 16 vCPUs (Intel Xeon)."]}